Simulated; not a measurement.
{"what": "The passage of one Mo atom through monolayer 1H-MoSe₂ with no defect.", "series": ["Metals through monolayer 1H-MoSe₂ with no defect (the metal changes)", "Mo through openings in monolayer 1H-MoSe₂ (the opening changes)", "Mo through sheets with no defect (the sheet changes)"], "method": "Plane-wave PAW DFT in our DFT code, with a smooth cutoff about 450 eV, Gaussian smearing of 0.01 eV, a dipole correction and a search for lower electronic states at each minimum and top. Structures, and every value that names no other method, are from r²SCAN+rVV10 on Γ alone, at its own lattice constant. The values of HSE06+rVV10, rev-vdW-DF2, RPBE are single points at those structures, and not their own minima or saddles. HSE06's rVV10 has our DFT code's own fitted damping. RPBE has no dispersion. Each value under energies includes the change that r²SCAN+rVV10 gave on a Γ-centred 3×3 k-mesh. The periodic cell is neutral, with one guest, and the sheet free-standing, with no substrate, metal film or field. Energies are static, with no zero-point or thermal terms, and with collinear spin and no spin–orbit coupling.", "search": "The learned potential PET-MAD-S 1.6 proposed the structures: it dropped the atom on up to ten spots of each face (or of one, where they're alike) and put it at 16 random places in the sheet, all within 2.5 Å of the cell's middle, and relaxed 7 ways through, of which 1 had its minima relaxed in DFT. The minima and tops given here were then relaxed in r²SCAN+rVV10, with every atom free and the cell fixed, the tops by a climbing elastic band. The atom was also dropped on any of the usual sites that those lacked in r²SCAN+rVV10 itself. The path is the lowest over all those hops, which may be joined through copies by symmetry. Hops that looked far lower than the highest weren't climbed. No path was tried on which the atom stays behind in place of one of the sheet's, so a lower route may exist. The landings and the path were chosen on the coarser k-mesh. In choosing the deepest minimum, one more within 0.15 eV of the lowest was also compared on the finer one.", "lab_check": "The barriers are unchecked, as we found no measured one for a metal's passage through a known opening. Against related measurements, mostly on supported sheets or bulk crystals, r²SCAN+rVV10 missed two of our marks. Taking a top under the free atom's energy plus 0.3 eV as passable, it gave 4 of 5 reported outcomes (3 of them inferred with DFT's help), but not the only one that was blocked, Au at bilayer silica. For K on graphene it gave a binding 46% (0.46 eV) stronger, and a height just over 7% lower, than those on graphite, against marks of 25% and 7%. It met our marks on 6 bond lengths in graphene's holes (1.2% off on average; 4 are EXAFS fits of N-doped carbon powders) and on adatoms' sites and magnetism (5 of 6 right, but not Co's site).", "known_errors": "The search can miss a lower path or minimum. A second one, with other random starts and twice the effort, moved 5 of 58 random cases' barriers by over 0.1 eV: one down by 0.4 eV (53%), and four up by 8 to 14%. Another learned potential led DFT to a barrier over 0.1 eV lower in 2 of 27 (by 4 to 5%), and to such a deeper minimum in 1 of 28 (by 7% of its binding). Cells about twice as large moved 10 barriers by 0.05 eV on average (1.5% of their mean, but 45% of the smallest), and their binding energies by up to 7%, though the cases that depend most on the k-mesh weren't among them. In 4 cases VASP, on the same structures, differed by up to 0.02 eV in the barrier (at most 8%) and up to 0.13 eV in the binding energy (29% of that one).", "definitions": "A minimum counts if the guest has pulled none of the sheet's atoms from its place, or else only where no other was found. A landing is the lowest such one that an atom dropped from that side relaxed into, which can lie within the sheet, or at which the proposed paths stopped at over 2.2 Å from the middle on that side, if the way from there has the same top. A barrier is the path's top over that landing, so it leaves out the energy to get away again afterwards. The binding energy is the free atom's and the empty sheet's, less that of the deepest minimum that counts, which needn't lie on the path. A height is over the sheet's middle plane, as that lies about the atom. The solid metal is bcc Mo.", "empty_sheet": {"cell": "Mo27Se54", "unstrained_lattice_constant_A": 3.304, "faces_are_alike": true, "widest_straight_channel_radius_to_the_nuclei_A": 1.91, "cell_moment_muB": {"r²SCAN+rVV10": 0.0, "HSE06+rVV10": 0.0, "rev-vdW-DF2": 0.0, "RPBE": 0.0}, "highest_filled_and_lowest_empty_level_from_the_upper_vacuum_eV": {"r²SCAN+rVV10": [-5.58, -4.01], "HSE06+rVV10": [-5.81, -3.87]}}, "free_atom_moment_muB": {"r²SCAN+rVV10": 6.0, "HSE06+rVV10": 6.0, "rev-vdW-DF2": 6.0, "RPBE": 6.0}, "outcome": "A trap lies on the path, out of which the atom has to climb about 1.3 eV in r²SCAN+rVV10, more than the barrier from above. In r²SCAN+rVV10 the cell's moment is 6 μB at the upper landing and 2 at the top, so the barrier assumes that the spin changes freely on the way. In its deepest minimum the guest has opened a bond of the sheet, and pushed one Mo 1.5 Å from its site. That minimum still counts, as each atom keeps at least half of its bonds.", "energies": {"barrier_from_above_eV": {"r²SCAN+rVV10": 0.8, "HSE06+rVV10": 0.87, "rev-vdW-DF2": 0.19, "RPBE": 0.57}, "binding_energy_eV": {"r²SCAN+rVV10": 1.46, "HSE06+rVV10": 2.09, "rev-vdW-DF2": 2.22, "RPBE": 0.83}, "top_over_the_free_atom_eV": {"r²SCAN+rVV10": -0.17, "HSE06+rVV10": -0.14, "rev-vdW-DF2": -0.92, "RPBE": 0.1}, "top_over_the_deepest_minimum_eV": {"r²SCAN+rVV10": 1.29, "HSE06+rVV10": 1.95, "rev-vdW-DF2": 1.3, "RPBE": 0.93}, "deepest_minimum_over_the_solid_metal_eV": {"r²SCAN+rVV10": 4.53}, "top_over_the_solid_metal_eV": {"r²SCAN+rVV10": 5.82}}, "agreement": {"barrier_from_above": "The 4 functionals span 0.68 eV (85% of r²SCAN+rVV10's value), and agree on the sign.", "binding_energy": "The 4 functionals span 1.39 eV (95% of r²SCAN+rVV10's value), and agree on the sign.", "top_over_the_free_atom": "The 4 functionals span 1.02 eV (600% of r²SCAN+rVV10's value), and differ in sign."}, "landing_from_above": {"height_A": 3.53, "nearest_neighbours_A": {"Se": [2.71, 2.71, 2.71]}, "guest_hirshfeld_moment_muB": 4.66, "guest_bader_charge_e": 0.48, "largest_move_of_a_sheet_atom_A": 0.07, "cell_moment_muB": {"r²SCAN+rVV10": 6.0, "HSE06+rVV10": 6.0, "rev-vdW-DF2": 6.0, "RPBE": 6.0}, "highest_filled_and_lowest_empty_level_from_the_upper_vacuum_eV": {"r²SCAN+rVV10": [-4.35, -3.96], "HSE06+rVV10": [-4.31, -3.76]}}, "deepest_minimum": {"height_A": 0.0, "nearest_neighbours_A": {"Se": [2.49, 2.49, 2.58, 2.58, 2.67, 2.67], "Mo": [2.53, 2.53, 2.65]}, "guest_hirshfeld_moment_muB": 0.0, "guest_bader_charge_e": 0.91, "sheet_bonds_opened": ["Mo–Se from 2.53 to 3.93 Å", "Mo–Se from 2.53 to 3.93 Å"], "sheet_bonds_made": ["Mo–Se from 4.16 to 2.67 Å", "Mo–Se from 4.16 to 2.67 Å"], "largest_move_of_a_sheet_atom_A": 1.51, "cell_moment_muB": {"r²SCAN+rVV10": 0.0, "HSE06+rVV10": 0.0, "rev-vdW-DF2": 0.0, "RPBE": 0.0}, "highest_filled_and_lowest_empty_level_from_the_upper_vacuum_eV": {"r²SCAN+rVV10": [-4.89, -4.31], "HSE06+rVV10": [-5.24, -4.2]}}, "top_of_the_path": {"height_A": 2.29, "nearest_neighbours_A": {"Se": [2.38, 2.38, 2.45], "Mo": [2.44]}, "guest_hirshfeld_moment_muB": 1.46, "guest_bader_charge_e": 0.72, "sheet_bonds_opened": ["Mo–Se from 2.53 to 3.27 Å", "Mo–Se from 2.53 to 3.27 Å"], "largest_move_of_a_sheet_atom_A": 0.65, "cell_moment_muB": {"r²SCAN+rVV10": 2.0, "HSE06+rVV10": 2.0, "rev-vdW-DF2": 2.0, "RPBE": 2.0}, "highest_filled_and_lowest_empty_level_from_the_upper_vacuum_eV": {"r²SCAN+rVV10": [-4.97, -4.43], "HSE06+rVV10": [-5.28, -4.27]}, "energy_of_bending_the_sheet_alone_eV": 3.2}, "lower_minimum_with_an_atom_of_the_sheet_out_of_its_place": {"under_the_deepest_that_counts_eV": 0.95, "height_A": -1.86, "from_the_axis_A": 1.15, "nearest_neighbours_A": {"Se": [2.27, 2.6, 2.6], "Mo": [2.58, 2.58, 3.07]}, "sheet_bonds_opened": ["Mo–Se from 2.53 to 3.94 Å", "Mo–Se from 2.53 to 4.45 Å", "Mo–Se from 2.53 to 4.45 Å"]}, "path": {"about": "From above to below, in r²SCAN+rVV10, without the finer mesh. Energies count from the landing from above, and the images' include the smearing's entropy.", "steps": [{"minimum_eV": 0.0, "height_A": 3.53, "nearest_neighbours_A": {"Se": [2.71, 2.71, 2.71]}}, {"hop": "a copy of another by symmetry", "top_eV": 0.76, "images_height_A": [3.53, 2.88, 2.29, 1.56, 1.72, 1.54], "images_eV": [0.0, 0.22, 0.76, 0.13, -0.38, 0.09], "images_cell_moment_muB": [6.0, 4.0, 2.0, 0.0, 0.0, 0.0], "its_dips_relaxed": [{"minimum_eV": -0.43, "height_A": 1.66, "nearest_neighbours_A": {"Mo": [2.16], "Se": [2.41, 2.41, 2.41]}}]}, {"minimum_eV": 0.09, "height_A": 1.54, "nearest_neighbours_A": {"Mo": [2.28, 2.95, 2.96], "Se": [2.4, 2.4, 2.65, 2.68]}}, {"hop": "climbed", "top_eV": 0.76, "images_height_A": [1.54, 1.4, 1.0, 0.77, 0.29, 0.09, 0.01, -0.0, 0.0], "images_eV": [0.09, 0.26, 0.76, 0.58, 0.21, 0.2, -0.54, 0.15, -0.17], "images_cell_moment_muB": [0.0, 0.0, 0.0, 0.0, 0.0, 0.0, 0.0, 2.0, 2.0], "its_dips_relaxed": [{"minimum_eV": -0.54, "height_A": 0.0, "nearest_neighbours_A": {"Se": [2.49, 2.49, 2.58, 2.58, 2.67, 2.67], "Mo": [2.53, 2.53, 2.65]}}]}, {"minimum_eV": -0.17, "height_A": 0.0, "nearest_neighbours_A": {"Mo": [2.45, 2.45, 2.45], "Se": [2.53, 2.53, 2.53, 2.53, 2.53, 2.53]}}, {"hop": "a copy of another by symmetry", "top_eV": 0.76, "images_height_A": [-0.0, 0.0, -0.01, -0.09, -0.29, -0.77, -1.0, -1.4, -1.54], "images_eV": [-0.17, 0.15, -0.54, 0.2, 0.21, 0.58, 0.76, 0.26, 0.09], "images_cell_moment_muB": [2.0, 2.0, 0.0, 0.0, 0.0, 0.0, 0.0, 0.0, 0.0], "its_dips_relaxed": [{"minimum_eV": -0.54, "height_A": -0.0, "nearest_neighbours_A": {"Se": [2.49, 2.49, 2.58, 2.58, 2.67, 2.67], "Mo": [2.53, 2.53, 2.65]}}]}, {"minimum_eV": 0.09, "height_A": -1.54, "nearest_neighbours_A": {"Mo": [2.28, 2.95, 2.96], "Se": [2.4, 2.4, 2.65, 2.68]}}, {"hop": "climbed", "top_eV": 0.76, "images_height_A": [-1.54, -1.72, -1.56, -2.29, -2.88, -3.53], "images_eV": [0.09, -0.38, 0.13, 0.76, 0.22, 0.0], "images_cell_moment_muB": [0.0, 0.0, 0.0, 2.0, 4.0, 6.0], "its_dips_relaxed": [{"minimum_eV": -0.43, "height_A": -1.66, "nearest_neighbours_A": {"Mo": [2.16], "Se": [2.41, 2.41, 2.41]}}]}, {"minimum_eV": 0.0, "height_A": -3.53, "nearest_neighbours_A": {"Se": [2.71, 2.71, 2.71]}}]}, "structures": {"about": "Cartesian positions in Å, from r²SCAN+rVV10, of the guest and of 24 of the sheet's atoms about its way.", "cell": [[14.866, 8.583, 0.0], [-14.866, 8.583, 0.0], [0.0, 0.0, 17.0]], "empty": ["Mo 3.30 1.91 0.00", "Mo 0.00 1.91 0.00", "Se 1.65 0.95 1.66", "Se 1.65 0.95 -1.66", "Se 0.00 3.81 1.66", "Se 0.00 3.81 -1.66", "Mo -3.30 -3.81 0.00", "Se -1.65 -4.77 1.66", "Se -1.65 -4.77 -1.66", "Mo 0.00 -3.81 0.00", "Mo -1.65 -0.95 0.00", "Se 0.00 -1.91 1.66", "Se 0.00 -1.91 -1.66", "Mo 1.65 -0.95 0.00", "Se 3.30 -1.91 1.66", "Se 3.30 -1.91 -1.66", "Mo -4.96 -0.95 0.00", "Se -3.30 -1.91 1.66", "Se -3.30 -1.91 -1.66", "Se -4.96 0.95 1.66", "Se -4.96 0.95 -1.66", "Mo -3.30 1.91 0.00", "Se -1.65 0.95 1.66", "Se -1.65 0.95 -1.66"], "landing_from_above": ["Mo -1.65 -0.95 3.58", "Mo 3.31 1.91 0.00", "Mo 0.02 1.91 0.01", "Se 1.67 0.97 1.67", "Se 1.65 0.95 -1.65", "Se 0.01 3.83 1.66", "Se 0.00 3.81 -1.66", "Mo -3.30 -3.83 0.01", "Se -1.65 -4.79 1.67", "Se -1.65 -4.77 -1.66", "Mo 0.00 -3.83 0.01", "Mo -1.65 -0.95 0.05", "Se 0.04 -1.93 1.71", "Se -0.01 -1.90 -1.62", "Mo 1.66 -0.94 0.01", "Se 3.32 -1.91 1.66", "Se 3.30 -1.90 -1.66", "Mo -4.97 -0.94 0.01", "Se -3.35 -1.93 1.71", "Se -3.29 -1.90 -1.62", "Se -4.97 0.96 1.67", "Se -4.96 0.95 -1.65", "Mo -3.32 1.91 0.01", "Se -1.65 1.00 1.71", "Se -1.65 0.94 -1.62"], "deepest_minimum": ["Mo -0.31 -0.19 0.00", "Mo 3.28 1.86 0.00", "Mo -0.01 2.32 0.00", "Se 1.56 0.86 1.58", "Se 1.56 0.86 -1.58", "Se 0.02 4.04 1.74", "Se 0.02 4.04 -1.74", "Mo -3.31 -3.93 0.00", "Se -1.64 -4.80 1.67", "Se -1.64 -4.80 -1.67", "Mo 0.04 -3.93 0.00", "Mo -2.96 -0.19 0.00", "Se 0.11 -2.01 1.65", "Se 0.11 -2.01 -1.65", "Mo 1.97 -1.27 0.00", "Se 3.50 -2.06 1.75", "Se 3.50 -2.06 -1.75", "Mo -5.25 -1.27 0.00", "Se -3.38 -2.01 1.65", "Se -3.38 -2.01 -1.65", "Se -4.83 0.86 1.58", "Se -4.83 0.86 -1.58", "Mo -3.26 2.32 0.00", "Se -1.64 1.22 1.70", "Se -1.64 1.22 -1.70"], "top_of_the_path": ["Mo -1.52 -0.88 2.42", "Mo 3.32 1.92 0.03", "Mo 0.04 1.97 0.15", "Se 1.73 1.00 1.76", "Se 1.62 0.93 -1.54", "Se 0.05 3.95 1.70", "Se 0.00 3.78 -1.61", "Mo -3.35 -3.87 -0.03", "Se -1.69 -4.80 1.67", "Se -1.62 -4.74 -1.63", "Mo 0.03 -3.84 0.09", "Mo -1.87 -1.08 0.01", "Se 0.46 -2.15 2.05", "Se -0.01 -1.87 -1.46", "Mo 1.73 -0.95 0.15", "Se 3.45 -1.93 1.70", "Se 3.27 -1.89 -1.61", "Mo -5.03 -0.97 -0.03", "Se -3.55 -2.05 1.72", "Se -3.42 -1.98 -1.72", "Se -5.00 0.94 1.67", "Se -4.91 0.97 -1.63", "Mo -3.31 1.95 0.09", "Se -1.63 1.47 2.05", "Se -1.63 0.93 -1.46"]}, "run_times": ["relaxation with r²SCAN+rVV10 in our DFT code (3 atoms): 7 s on 8 vCPUs (AMD EPYC).", "starting structures, relaxed by the learned potential PET-MAD-S 1.6 (81 atoms): 41 s on 4 vCPUs (AMD EPYC).", "r²SCAN+rVV10 relaxations in our DFT code, with searches for lower electronic states, 17 runs (81 to 82 atoms): 140 to 895 s each on 16 vCPUs (AMD EPYC).", "a search for resting places and paths, by the learned potential PET-MAD-S 1.6 (82 atoms): 1,523 s on 8 vCPUs (AMD EPYC).", "r²SCAN+rVV10 climbing elastic band in our DFT code, with a search for lower electronic states at its top, 7 runs (82 atoms): 1,319 to 2,336 s each on 16 vCPUs (AMD EPYC).", "single points in our DFT code, with searches for lower electronic states, by r²SCAN+rVV10, rev-vdW-DF2, RPBE, 6 runs (1 to 82 atoms): 29 to 856 s each on 16 vCPUs (AMD EPYC).", "HSE06+rVV10 single point in our DFT code, started from r²SCAN+rVV10's, with searches for lower electronic states, 4 runs (1 to 82 atoms): 16 to 62 s each on one H200.", "single points in our DFT code, with searches for lower electronic states, by r²SCAN+rVV10 (81 atoms): 182 s on 16 vCPUs (AMD EPYC).", "HSE06+rVV10 single point in our DFT code, started from r²SCAN+rVV10's, with searches for lower electronic states (81 atoms): 45 s on one H100.", "r²SCAN+rVV10 relaxation of the solid metal in our DFT code (1 atoms): 9 s on 8 vCPUs (AMD EPYC)."]}